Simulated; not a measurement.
{"formula": "RbTlCu2Cl4", "space_group": "I222", "property": "refractive index and optical absorption", "method": {"name": "r²SCAN+rVV10 by independent particles, moved to HSE06's gap, without excitons, local fields, phonons or spin–orbit coupling", "program": "dft", "known_error": "In our tests on 54 crystals with direct gaps over 1.2 eV, it missed the refractive index measured below the gap by 3% on average, while Abbe numbers were about a quarter too high, and absorption near the edge was often only half the measured."}, "notes": ["If p, d or f levels of Tl form a band edge, spin–orbit coupling mixes them, which can brighten a weak or forbidden transition, though not one that parity forbids.", "The onsets share the error of HSE06's gap. In our tests on ten halides of Tl or Pb, HSE06 without spin–orbit coupling missed the measured gap by 0.3 eV on average, either way.", "In our tests on five halides of Tl or Pb, HSE06's gap with the coupling was 0.4 to 1.0 eV narrower than the measured one.", "Coordinates of k are in the reciprocal axes of the conventional cell.", "The remaining notes are on the crystal's structure and ground state.", "r²SCAN binds monovalent Cu in halides too weakly against divalent Cu and the metal, by 0.3 to 0.5 eV for each Cu atom in our tests against measurement. So it makes the real CuCl, CuBr and CuI unstable, and halides with less Cu too stable.", "r²SCAN+rVV10 puts Cu's and Ag's filled d levels too high, so such a compound's gap is typically 1 to 2 eV too narrow, and can close.", "With spin–orbit coupling a gap in r²SCAN+rVV10 is usually too narrow, so it needn't be nearer the real one than the gap without."], "caution": "Some of these results are doubtful; see the notes after them.", "values": {"refractive_index_at_long_wavelengths": 1.89, "electronic_permittivity": 3.57, "refractive_index_at_589_nm": 1.94, "refractive_index_at_589_nm_by_polarisation": {"along a": 1.95, "along b": 1.93, "along c": 1.95}, "birefringence_at_long_wavelengths": 0.016, "birefringence_at_589_nm": 0.019, "abbe_number": 22, "onset_of_direct_absorption_at_1_per_μm_eV": 4.26, "onset_above_band_gap_eV": 0.25, "onset_of_direct_absorption_at_10_per_μm_eV": 4.32, "direct_absorption_at_589_nm_per_μm": 0, "efficiency_of_an_ideal_solar_cell_0.5_μm_thick_by_direct_absorption_percent": 0.0}, "structure": {"cell": {"a": 7.411, "b": 7.558, "c": 7.564}, "sites": [["Rb", "2a", 0, 0, 0], ["Tl", "2c", 0, 0, 0.5], ["Cu", "4j", 0, 0.5, 0.1831], ["Cl", "8k", 0.1996, 0.3037, 0.7742]], "relaxed_in": "r²SCAN+rVV10", "starting_structure": "a calculated one from the Alexandria database"}, "ground_state": {"method": "r²SCAN+rVV10", "program": "dft", "energy_above_hull_meV_per_atom": 39, "magnetic_order": "none"}, "notes_on_the_results": {"notes": ["Every transition is moved up by 1.09 eV, which makes the least direct gap 4.25 eV, as in HSE06. The band gap in HSE06 is 4.01 eV, and without phonons nothing is absorbed between the two.", "The transition across r²SCAN+rVV10's least direct gap, at a point near k = (0.17, 0, 0.73), is weak: its Kane energy 2|p|²/m is 0.36 eV, as a mean over polarisations (0.03 along a, 0.28 along b and 0.78 along c). The first transition at that point whose mean Kane energy is 1 eV or more lies 1.95 eV higher. But absorption is strong just above that gap, so the transition across the least direct gap doesn't describe the edge.", "The polarisations' onsets lie close together: their spread, from where one reaches 1 per μm to where all do, is 0.06 eV.", "Up to 11 eV, the mean ε₂, smoothed by 0.1 eV, has 6 peaks, of which the lowest in energy and the most prominent are 2.6 at 4.5 eV, 2.6 at 5.1 eV, 4.9 at 7.2 eV and 4.7 at 8.2 eV.", "Spin–orbit coupling, which is left out, narrows the least direct gap by 0.78 eV, and may move the onsets by as much."]}, "run_times": {"this_property": ["HSE06 single point with band energies (8 atoms, 45 k-points, bands at 7 k-points): 25 s on 16 vCPUs (AMD EPYC).", "r²SCAN+rVV10 single point with independent-particle optics (8 atoms, 72 k-points, 36-point k-mesh for the optics, 83 bands, k·p interpolation between the k-points): 28 s on 4 vCPUs (AMD EPYC).", "r²SCAN+rVV10 single point with independent-particle optics (8 atoms, 72 k-points, 1 k-point for the optics, 18 empty bands): 19 s on 4 vCPUs (AMD EPYC).", "Together these used 9.8 vCPU-minutes."]}}